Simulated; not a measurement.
{"formula": "Al2W3O12", "space_group": "Pbcn", "property": "the elastic constants, and the bulk, shear and Young's moduli", "method": {"name": "small strains, starting from the crystal as relaxed in r²SCAN+D4", "program": "our DFT code", "run_in": "r²SCAN+D4", "as_run": ["Our DFT code strained the relaxed crystal, in r²SCAN+D4."], "in_general": "The cell is strained slightly along each independent direction, its atoms are relaxed, and the elastic constants are read from the stresses, in the ground state's own method and magnetic order. The moduli are Hill's means for a dense polycrystal at 0 K. They say how a perfect crystal gives at first, and nothing of when it yields or breaks. Our DFT code, VASP or ABINIT gives the forces and stresses, and our own scripts fit the constants to them. Outside our DFT code they also relax the atoms, and they correct VASP's stress for its cutoff."}, "notes": ["Our DFT code strained the relaxed crystal, in r²SCAN+D4."], "caution": "Some of these results are doubtful; see the notes after them.", "values": {"bulk_modulus_in_GPa": null, "shear_modulus_in_GPa": null, "Young's_modulus_in_GPa": null}, "structure": {"cell": {"a": 12.521, "b": 9.05, "c": 9.125}, "sites": [["Al", "8d", 0.1201, 0.2503, 0.0354], ["W", "4c", 0, 0.5229, 0.25], ["W", "8d", 0.1451, 0.1006, 0.3784], ["O", "8d", 0.0198, 0.1789, 0.4228], ["O", "8d", 0.0619, 0.3666, 0.8851], ["O", "8d", 0.0983, 0.4083, 0.1688], ["O", "8d", 0.1398, 0.0931, 0.9046], ["O", "8d", 0.1734, 0.1345, 0.191], ["O", "8d", 0.2438, 0.1797, 0.4926]], "relaxed_in": "r²SCAN+D4", "starting_structure": "a calculated one from the Materials Project"}, "notes_on_the_results": {"notes": ["Stiffness: a strain of about 1% moves atoms by up to 0.24 Å, too far for the stresses to be taken as linear in it, so there are no reliable elastic constants. The crystal is very soft along that motion, or unstable. Atoms of the site O3 move furthest, one of them roughly along [10−1], under the strain ε₃ = −1%, ε₆ = +1.5% (x along a and y in the plane of a and b).", "A linear fit to the stresses all the same gives, in GPa, C₁₁ = 84.7, C₁₂ = 13.1, C₁₃ = 6.9, C₂₂ = 142, C₂₃ = 31.4, C₃₃ = 123, C₄₄ = 52.2, C₅₅ = 35.8, C₆₆ = 25.7 (atoms relaxed under strains of about 1%, x along a and y in the plane of a and b). Hill's mean of those gives a bulk modulus of 48.3 GPa and a shear modulus of 40.9 GPa. These numbers may be far off, and don't count as results."]}, "run_times": {"this_calculation": ["Our DFT code, r²SCAN+D4 relaxation in a fixed cell for the elastic constants, 7 runs (68 atoms, 24 k-points): from 34 s (3 steps) to 3.2 min (10 steps) on 16 vCPUs, summing to 9.7 min."]}}